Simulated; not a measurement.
{"formula": "V4MoIr5", "space_group": "P4/mmm", "property": "Bader charges", "method": {"name": "r²SCAN, with Bader's analysis of the density", "program": "our DFT code", "known_error": "In our tests on over 100 crystals, our DFT code's and VASP's mean charges of an element differed by 0.01 e in the median, and by about 0.3 e at most, in perchlorates, where our DFT code's match a calculation with all the electrons."}, "notes": ["Sites are numbered by element in the order of the structure's list, and are given only where an element's atoms differ by 0.05 e or more.", "A Bader charge is not an oxidation state: in a salt it's usually smaller, and in an alloy it also counts how the atoms share the space.", "Our own script averages the atoms' charges, and gives any maximum of the density on a bond between two like atoms of a non-metal or metalloid to those atoms.", "Electrons between the atoms, as in an electride, count as an atom's unless the density has a maximum there.", "The values leave out spin–orbit coupling."], "caution": "The crystal's structure or ground state is in some doubt; see the notes after the results.", "values": {"mean_charges_e": {"V": 1.22, "Mo": 0.85, "Ir": -1.15}, "charges_of_unlike_sites_e": {"Ir1": -1.21, "Ir2": -1.05, "Ir3": -1.21}, "mean_basin_volumes_Å3": {"V": 9.1, "Mo": 12.7, "Ir": 18.1}}, "structure": {"cell": {"a": 2.756, "c": 18.363}, "sites": [["V", "2g", 0, 0, 0.2043], ["V", "2g", 0, 0, 0.4015], ["Mo", "1a", 0, 0, 0], ["Ir", "1d", 0.5, 0.5, 0.5], ["Ir", "2h", 0.5, 0.5, 0.1066], ["Ir", "2h", 0.5, 0.5, 0.3036]], "relaxed_in": "r²SCAN", "starting_structure": "a calculated one from the Alexandria database"}, "ground_state": {"method": "r²SCAN", "program": "our DFT code", "energy_above_hull_meV_per_atom": 46, "magnetic_order": "ferromagnetic", "kind_of_order_is_decided_in_this_method": false}, "notes_on_the_results": {"notes": ["The remaining notes are on the crystal's structure and ground state.", "The magnetic order is undecided, since the lowest states are too close to rank with confidence. DFT often gives a metal weak moments that the real one lacks, so this one's may not be real."]}, "run_times": {"this_property": ["Our DFT code, r²SCAN single point with Bader charges (10 atoms, 648 k-points, spin-polarised): 2.5 min on 4 vCPUs (AMD EPYC)."]}}